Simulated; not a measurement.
{"step": "Ti(N(CH3)2)4* → Ti(CH3NCH2)(N(CH3)2)3* + H*", "face": "Al₃Ti(110)", "about": "Part of a network of reactions for the thermal atomic layer deposition of Al3Ti on itself. The slab was cut from the crystal at rev-vdW-DF2's lattice (a = 3.833, c = 8.610 Å), and is 8.1 Å thick, with its lowest 57% of atoms held and Al outermost. In rev-vdW-DF2 it had the lowest surface energy of 23 endings of 9 low-index faces that aren't polar, each in its smallest cell, at chemical potentials midway between those of the film's equilibria with its two neighbouring solids. In rev-vdW-DF2's tests of this slab with Cl, CO and an adatom, a finer k-mesh than the energies' moved an energy of adsorption by up to 0.03 eV (1.9%), a wider cell (where the site was the same) by 0.007 eV (0.5%), and more held layers by 0.07 eV (4.5%), where the percentages are of those energies' mean size.", "method": "Plane-wave PAW DFT in our DFT code. rev-vdW-DF2 made the structures and vibrations, from starts that learned potentials proposed, and r²SCAN+rVV10, optB88-vdW and RPBE are single points on those structures. optB88-vdW is close kin to rev-vdW-DF2, so their agreement shows little, and RPBE has no dispersion, so it binds large fragments too weakly. A star marks what is adsorbed. Each fragment is alone in its cell on a clean face, where a film that grows is crowded and rough. Energies are electronic, with no zero-point energy unless they say so. The slab is Al88Ti24, with its lowest 64 atoms held, in a cell of 1.87 nm² by 27.5 Å, with a dipole correction. Its k-mesh is 2×2 shifted for structures and 2×2 shifted for energies, which are extrapolated from a Gaussian smearing of 0.2 eV. Each energy had a search for lower electronic states. rev-vdW-DF2's also tested for a magnet, and the other methods have spin only where it found one. Wavenumbers are with the slab held still, so by the reduced mass the stretch of a bond to one of its atoms is too low, by up to about half where that atom is much the lighter. Reactants and products are each at their lowest found, and apart, from runs that aren't among those timed here. For a metal complex that any cycle doses, a whole silane, H2, O2, O3 and N2O, that is only among the forms in which it lands from the gas. Free molecules and solids were relaxed in rev-vdW-DF2 too, in cells and meshes of their own, and each method has one cutoff for them and the slab. Atoms count as bonded within 1.22 times the sum of their covalent radii plus 0.1 Å, and hollows of different stacking aren't told apart.", "search": "The learned potential PET-MAD began 18 scans and 40 guesses with the bonds half made, and refined the lowest, which it also tried at 24 other places. Another learned potential climbed from 32 copies of the lowest tops. DFT tried 3 of the lowest paths, and a lower one may exist. Moves between sites and conformers are taken to be faster than the step. One calculator jumped between all these structures, which is the likely cause of any warning on its trajectory's energy.", "known_errors": ["Against 15 barriers of small molecules on Ru, Rh, Ir and NiAl, derived from measurements (three are those of functionals that match molecular beams, one of them RPBE), the mean absolute error was 0.41 eV (46% of the mean size) in rev-vdW-DF2, 0.50 (55%) in r²SCAN+rVV10, 0.35 (39%) in optB88-vdW and 0.16 (18%) in RPBE. On average rev-vdW-DF2 put the 7 from the gas 0.56 eV (77%) too low, the 5 splittings on the surface 0.29 eV (31%) too low and the 3 recombinations 0.28 eV (22%) too high. In rev-vdW-DF2, 29 differences between them of over 0.2 eV (0.87 on average) were 58% off, and 86% had the right sign. So rev-vdW-DF2 missed our pass mark (0.2 eV and 25%, with differences under 50% off and 85% right in sign). RPBE met it. Trends between faces are barely tested. No measured case had a halogen, a precursor or a large ligand, or was on Mo or a silicide.", "In all 26 whole reactions that were checked against tabulated enthalpies (of metal halides, carbonyls and RuO₄), all four methods put the way from the gaseous precursor to the film too far uphill, by a mean 1.6 to 1.9 eV a molecule (47% to 57% of the mean size). Their spread doesn't show this error, and how it's shared among the steps is unknown.", "A random 162 steps were searched again on PET-MAD alone, about three times as hard and from another seed. In rev-vdW-DF2 its top was over 0.1 eV lower (about 14% of a typical barrier) in 24, and that much higher in 11. Only 10 of the lower ones were converged saddles that lead to the products, and those were at most 0.5 eV lower.", "As a test of the program alone, VASP made r²SCAN+rVV10 single points on the same structures for 1099 steps of smaller fragments without spin. Its barriers differed from our DFT code's by a mean 0.004 eV (0.6% of their mean size), and by at most 0.03."], "outcome": "The top is a saddle that was converged on DFT's forces, with a negative curvature along its mode. DFT relaxations from its two sides gave the structures before and after it. Those could stop at 0.05 eV/Å, so either may be a shelf and no true minimum.", "top_above_the_reactants_eV": {"rev-vdW-DF2": 1.27, "r²SCAN+rVV10": 1.39, "optB88-vdW": 1.32, "RPBE": 1.23, "range": "0.16 eV, 12% of their mean size (0.12 eV without RPBE)"}, "top_above_the_free_molecule_eV": {"rev-vdW-DF2": -0.27, "r²SCAN+rVV10": -0.31, "optB88-vdW": -0.34, "RPBE": 2.02, "range": "2.36 eV, 321% of their mean size (0.07 eV without RPBE)", "signs": "differ, but only by RPBE's"}, "reaction_energy_eV": {"rev-vdW-DF2": 0.13, "r²SCAN+rVV10": 0.14, "optB88-vdW": 0.14, "RPBE": 0.16, "range": "0.03 eV, 21% of their mean size (0.01 eV without RPBE)", "signs": "agree"}, "rates": {"about": "By transition-state theory, at kT/h over the highest in free energy of the top and the two sides, with no tunnelling, diffusion or count of equivalent paths. Where two fragments meet, a constant is per site, and is to be multiplied by both coverages. The adsorbate's atoms vibrate harmonically on a rigid slab, with imaginary modes and those under 50 cm⁻¹ raised to that, which understates the entropy of what is loosely bound.", "°C": [200, 300, 400], "forward": {"rev-vdW-DF2_zero_point_change_to_the_top_eV": -0.22, "rev-vdW-DF2_prefactor_over_the_top_at_300_°C_per_s": "2.1e+13", "log10_rate_constant_per_s": {"rev-vdW-DF2": [2.0, 4.1, 5.5], "r²SCAN+rVV10": [0.7, 3.0, 4.6], "optB88-vdW": [1.6, 3.7, 5.2], "RPBE": [2.5, 4.4, 5.8], "range": [1.8, 1.4, 1.2], "range_without_RPBE": [1.3, 1.1, 0.9]}}, "backward": {"rev-vdW-DF2_zero_point_change_to_the_top_eV": -0.06, "rev-vdW-DF2_prefactor_over_the_top_at_300_°C_per_s": "3.7e+13", "log10_rate_constant_per_s": {"rev-vdW-DF2": [1.9, 4.0, 5.5], "r²SCAN+rVV10": [0.8, 3.1, 4.7], "optB88-vdW": [1.6, 3.7, 5.3], "RPBE": [2.7, 4.6, 6.0], "range": [1.9, 1.5, 1.3], "range_without_RPBE": [1.1, 0.9, 0.8]}}, "from_the_gas": {"about": "Of an ideal gas that is trapped at every collision, and then either leaves or takes this step, on 15 sites a nm².", "collisions_per_site_and_s_at_10_Pa": [5400.0, 4900.0, 4500.0], "log10_chance_per_collision": {"rev-vdW-DF2": [-5.8, -6.4, -6.8], "r²SCAN+rVV10": [-5.4, -6.1, -6.5], "optB88-vdW": [-5.1, -5.8, -6.2], "RPBE": [-30.2, -26.5, -23.9], "range": [25.1, 20.7, 17.7], "range_without_RPBE": [0.7, 0.6, 0.6]}}}, "in_rev-vdW-DF2": {"apart": {"Ti(N(CH3)2)4*": "Ti to 2 Al and 1 Ti; N to 1 Al (×2)", "Ti(CH3NCH2)(N(CH3)2)3*": "Ti to 2 Al; C to 1 Al; N to 1 Al (×2)", "H*": "H to 2 Al and 1 Ti"}, "along_the_path": {"before": {"eV_against_the_top_on_the_structures_mesh": -1.04, "parting_C29–H30_Å": 1.1, "bonded": "N to 1 Al (×2)"}, "top": {"eV_against_the_top_on_the_structures_mesh": 0.0, "parting_C29–H30_Å": 1.7, "bonded": "N to 1 Al (×2); H to 1 Al"}, "after": {"eV_against_the_top_on_the_structures_mesh": -1.29, "parting_C29–H30_Å": 2.86, "bonded": "Ti to 1 Al; N to 1 Al (×2); C to 1 Al; H to 1 Al and 1 Ti"}}, "at_the_top": {"bonds_to_the_slab_Å": {"N15–Al(s)": [1.97], "N24–Al(s)": [1.97], "H30–Al(s)": [1.91]}, "own_bonds_Å": {"Ti1–N6": 1.93, "C2–N6": 1.45, "N6–C7": 1.45, "Ti1–N15": 2.33, "C11–N15": 1.48, "N15–C16": 1.48, "Ti1–N24": 2.28, "C20–N24": 1.48, "N24–C25": 1.48, "Ti1–C29": 2.24, "Ti1–H30": 2.03, "Ti1–N33": 1.87, "C29–N33": 1.4, "N33–C34": 1.44}, "bader_charge_e": -1.29, "bader_charges_e": {"Ti1": 1.78, "C2": 0.35, "N6": -1.07, "C7": 0.31, "C11": 0.3, "N15": -1.33, "C16": 0.29, "C20": 0.29, "N24": -1.35, "C25": 0.3, "C29": 0.15, "N33": -1.11, "C34": 0.36}, "work_function_eV": {"clean": 4.31, "with_it": 3.62}, "largest_move_of_a_slab_atom_Å": 0.24, "wavenumbers_cm-1": "1052i 47 53 57 71 75 87 103 121 134 147 149 178 189 204 212 219 226 231 243 248 250 259 268 278 291 311 326 337 340 367 388 435 455 456 481 490 510 552 559 837 882 885 927 947 1013 1016 1016 1031 1051 1061 1064 1068 1084 1089 1103 1124 1127 1137 1139 1157 1193 1193 1212 1223 1238 1374 1376 1380 1386 1395 1403 1403 1405 1413 1421 1422 1423 1430 1433 1434 1438 1439 1445 1447 1450 1455 1459 2813 2833 2837 2857 2871 2873 2874 2878 2881 2883 2894 2900 2921 2932 2933 2937 2939 2973 2991 2997 3004 3006 3046", "structure_Å": "Ti1 0.00 0.00 2.51; C2 -0.77 1.00 5.34; H3 -0.75 -0.06 5.60; H4 -1.77 1.40 5.61; H5 -0.04 1.54 5.98; N6 -0.49 1.20 3.93; C7 -0.77 2.57 3.54; H8 -0.63 2.72 2.46; H9 -1.82 2.85 3.76; H10 -0.11 3.29 4.06; C11 -2.56 -1.91 2.89; H12 -2.32 -1.81 3.96; H13 -2.03 -2.78 2.48; H14 -3.64 -2.11 2.79; N15 -2.20 -0.67 2.16; C16 -3.08 0.39 2.68; H17 -2.87 1.36 2.20; H18 -2.96 0.51 3.77; H19 -4.15 0.15 2.49; C20 2.31 2.14 2.67; H21 1.63 2.84 2.15; H22 2.11 2.21 3.75; H23 3.34 2.49 2.48; N24 2.13 0.75 2.19; C25 3.12 -0.05 2.92; H26 2.95 0.00 4.01; H27 4.15 0.32 2.72; H28 3.09 -1.11 2.62; C29 0.64 -2.14 2.50; H30 0.30 -1.35 1.03; H31 -0.04 -3.01 2.40; H32 1.67 -2.44 2.18; N33 0.53 -1.38 3.66; C34 1.04 -1.87 4.92; H35 0.40 -2.68 5.31; H36 2.05 -2.29 4.78; H37 1.09 -1.07 5.66; Al(s) -2.45 -0.92 0.22; Al(s) 2.30 0.66 0.23; Al(s) -0.35 -2.73 -0.13"}}, "notes": ["Ti(N(CH3)2)4* is taken as it lands from the gas, with no full bond from its Ti to the slab. A form with one may be much lower, and may be the one in which it lands on another face.", "Whatever has over nine atoms other than H is in a wider cell than the rest. Each energy is taken against its own cell's clean slab.", "In RPBE the reactant lies above the free molecule at this structure, so that method's rates here mean little."], "run_times": ["a search for a fragment's poses with the learned potential PET-MAD (149 atoms): 3,230 s on 16 vCPUs (Intel Xeon).", "a search for a step's saddles with the learned potential PET-MAD (149 atoms): 4,484 s on 16 vCPUs (Intel Xeon).", "rev-vdW-DF2 search for a saddle and its ends in our DFT code, with the learned potential PET-MAD choosing the steps (149 atoms): 1,950 s on 16 vCPUs (AMD EPYC).", "rev-vdW-DF2 relaxation of a slab in our DFT code (112 atoms): 39 s on 16 vCPUs (AMD EPYC).", "rev-vdW-DF2 single point on a slab in our DFT code, with a search for lower electronic states, 3 runs (112 to 149 atoms): 21 to 348 s each on 16 vCPUs (AMD EPYC).", "r²SCAN+rVV10 single point on a slab in our DFT code, with a search for lower electronic states, 2 runs (112 to 149 atoms): 100 to 121 s each on 16 vCPUs (AMD EPYC).", "optB88-vdW single point on a slab in our DFT code, with a search for lower electronic states, 2 runs (112 to 149 atoms): 41 to 74 s each on 16 vCPUs (AMD EPYC, Intel Xeon).", "RPBE single point on a slab in our DFT code, with a search for lower electronic states, 2 runs (112 to 149 atoms): 27 to 57 s each on 16 vCPUs (AMD EPYC, Intel Xeon).", "searches for saddles and their ends with a learned potential, and not DFT (149 atoms): 20 s on one shared H100.", "rev-vdW-DF2 force constants of an adsorbate by finite differences in our DFT code, 7 runs (149 atoms): 702 to 1,056 s each on 16 vCPUs (AMD EPYC, Intel Xeon)."]}